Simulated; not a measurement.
{"step": "CH3OH* → CH3O* + H*", "face": "NiSi(010)", "about": "Part of a network of reactions for the thermal atomic layer deposition of NiSi on itself. The slab was cut from the crystal at rev-vdW-DF2's lattice (a = 5.156, b = 3.364, c = 5.600 Å), and is 6.7 Å thick, with its lowest 40% of atoms held and Ni and Si outermost. In rev-vdW-DF2 its surface energy is 16% above that of the lowest face that was tried, (111), at chemical potentials midway between those of the film's equilibria with its two neighbouring solids. In rev-vdW-DF2's tests of this slab with Cl, CO and an adatom, a finer k-mesh than the energies' moved an energy of adsorption by up to 0.01 eV (0.9%), a wider cell (where the site was the same) by 0.05 eV (3.9%), and more held layers by 0.03 eV (2.3%), where the percentages are of those energies' mean size. Large adsorbates in the wide cell also shift the top atoms sideways, by up to 0.5 Å, which those tests don't cover. ", "method": "Plane-wave PAW DFT in our DFT code. rev-vdW-DF2 made the structures and vibrations, from starts that learned potentials proposed, and r²SCAN+rVV10, optB88-vdW and RPBE are single points on those structures. optB88-vdW is close kin to rev-vdW-DF2, so their agreement shows little, and RPBE has no dispersion, so it binds large fragments too weakly. A star marks what is adsorbed. Each fragment is alone in its cell on a clean face, where a film that grows is crowded and rough. Energies are electronic, with no zero-point energy unless they say so. The slab is Ni40Si40, with its lowest 32 atoms held, in a cell of 1.16 nm² by 22.5 Å, with a dipole correction. Its k-mesh is 2×2 shifted for structures and 3×3 shifted for energies, which are extrapolated from a Gaussian smearing of 0.2 eV. Each energy had a search for lower electronic states. rev-vdW-DF2's also tested for a magnet, and the other methods have spin only where it found one. Wavenumbers are with the slab held still, so by the reduced mass the stretch of a bond to one of its atoms is too low, by up to about half where that atom is much the lighter. Reactants and products are each at their lowest found, and apart, from runs that aren't among those timed here. Free molecules and solids were relaxed in rev-vdW-DF2 too, in cells and meshes of their own, and each method has one cutoff for them and the slab. Atoms count as bonded within 1.22 times the sum of their covalent radii plus 0.1 Å, and hollows of different stacking aren't told apart.", "search": "The learned potential PET-MAD began 18 scans and 40 guesses with the bonds half made, and refined the lowest, which it also tried at 24 other places. Another learned potential climbed from 32 copies of the lowest tops. DFT tried 3 of the lowest paths, and a lower one may exist. Moves between sites and conformers are taken to be faster than the step. One calculator jumped between all these structures, which is the likely cause of any warning on its trajectory's energy.", "known_errors": ["Against 15 barriers of small molecules on Ru, Rh, Ir and NiAl, derived from measurements (three are those of functionals that match molecular beams, one of them RPBE), the mean absolute error was 0.41 eV (46% of the mean size) in rev-vdW-DF2, 0.50 (55%) in r²SCAN+rVV10, 0.35 (39%) in optB88-vdW and 0.16 (18%) in RPBE. On average rev-vdW-DF2 put the 7 from the gas 0.56 eV (77%) too low, the 5 splittings on the surface 0.29 eV (31%) too low and the 3 recombinations 0.28 eV (22%) too high. In rev-vdW-DF2, 29 differences between them of over 0.2 eV (0.87 on average) were 58% off, and 86% had the right sign. So rev-vdW-DF2 missed our pass mark (0.2 eV and 25%, with differences under 50% off and 85% right in sign). RPBE met it. Trends between faces are barely tested. No measured case had a halogen, a precursor or a large ligand, or was on Mo or a silicide.", "A random 162 steps were searched again on PET-MAD alone, about three times as hard and from another seed. In rev-vdW-DF2 its top was over 0.1 eV lower (about 14% of a typical barrier) in 24, and that much higher in 11. Only 10 of the lower ones were converged saddles that lead to the products, and those were at most 0.5 eV lower.", "As a test of the program alone, VASP made r²SCAN+rVV10 single points on the same structures for 1099 steps of smaller fragments without spin. Its barriers differed from our DFT code's by a mean 0.004 eV (0.6% of their mean size), and by at most 0.03."], "outcome": "The top is a saddle that was converged on DFT's forces, with a negative curvature along its mode. DFT relaxations from its two sides gave the structures before and after it. Those could stop at 0.05 eV/Å, so either may be a shelf and no true minimum.", "top_above_the_reactants_eV": {"rev-vdW-DF2": 0.15, "r²SCAN+rVV10": 0.13, "optB88-vdW": 0.15, "RPBE": 0.19, "range": "0.06 eV, 39% of their mean size (0.02 eV without RPBE)"}, "top_above_the_free_molecule_eV": {"rev-vdW-DF2": -0.71, "r²SCAN+rVV10": -0.92, "optB88-vdW": -0.71, "RPBE": -0.04, "range": "0.88 eV, 148% of their mean size (0.21 eV without RPBE)", "signs": "agree"}, "reaction_energy_eV": {"rev-vdW-DF2": -0.94, "r²SCAN+rVV10": -1.08, "optB88-vdW": -1.02, "RPBE": -0.95, "range": "0.14 eV, 14% of their mean size (0.14 eV without RPBE)", "signs": "agree"}, "rates": {"about": "By transition-state theory, at kT/h over the highest in free energy of the top and the two sides, with no tunnelling, diffusion or count of equivalent paths. Where two fragments meet, a constant is per site, and is to be multiplied by both coverages. The adsorbate's atoms vibrate harmonically on a rigid slab, with imaginary modes and those under 50 cm⁻¹ raised to that, which understates the entropy of what is loosely bound.", "°C": [200, 300, 400], "forward": {"rev-vdW-DF2_zero_point_change_to_the_top_eV": -0.16, "rev-vdW-DF2_prefactor_over_the_top_at_300_°C_per_s": "4.1e+12", "log10_rate_constant_per_s": {"rev-vdW-DF2": [12.6, 12.7, 12.7], "r²SCAN+rVV10": [12.8, 12.8, 12.8], "optB88-vdW": [12.7, 12.7, 12.7], "RPBE": [12.2, 12.3, 12.4], "range": [0.6, 0.5, 0.4], "range_without_RPBE": [0.2, 0.1, 0.1]}}, "backward": {"rev-vdW-DF2_zero_point_change_to_the_top_eV": -0.07, "rev-vdW-DF2_prefactor_over_the_top_at_300_°C_per_s": "3.1e+12", "log10_rate_constant_per_s": {"rev-vdW-DF2": [1.6, 3.5, 4.9], "r²SCAN+rVV10": [0.4, 2.5, 4.0], "optB88-vdW": [0.8, 2.8, 4.3], "RPBE": [1.1, 3.1, 4.6], "range": [1.2, 1.0, 0.9], "range_without_RPBE": [1.2, 1.0, 0.9]}}, "from_the_gas": {"about": "Of an ideal gas that is trapped at every collision, and then either leaves or takes this step, on 15 sites a nm².", "collisions_per_site_and_s_at_10_Pa": [14000.0, 13000.0, 12000.0], "log10_chance_per_collision": {"rev-vdW-DF2": [0.0, 0.0, 0.0], "r²SCAN+rVV10": [0.0, 0.0, 0.0], "optB88-vdW": [0.0, 0.0, 0.0], "RPBE": [-2.1, -2.3, -2.4], "range": [2.1, 2.3, 2.4], "range_without_RPBE": [0.0, 0.0, 0.0]}}}, "in_rev-vdW-DF2": {"apart": {"CH3OH*": "O to 1 Si", "CH3O*": "O to 1 Si", "H*": "H to 1 Si"}, "along_the_path": {"before": {"eV_against_the_top_on_the_structures_mesh": -0.15, "parting_O5–H6_Å": 1.02, "bonded": "O to 1 Si"}, "top": {"eV_against_the_top_on_the_structures_mesh": 0.0, "parting_O5–H6_Å": 1.26, "bonded": "O to 1 Si; H to 1 Si"}, "after": {"eV_against_the_top_on_the_structures_mesh": -1.05, "parting_O5–H6_Å": 2.78, "bonded": "O to 1 Si; H to 1 Si"}}, "at_the_top": {"bonds_to_the_slab_Å": {"O5–Si(s)": [1.78], "H6–Si(s)": [1.8]}, "own_bonds_Å": {"C1–H2": 1.1, "C1–H3": 1.1, "C1–H4": 1.1, "C1–O5": 1.45}, "bader_charge_e": -0.5, "bader_charges_e": {"C1": 0.43, "H2": 0.04, "H3": 0.04, "H4": 0.04, "O5": -1.24, "H6": 0.2}, "work_function_eV": {"clean": 5.01, "with_it": 4.44}, "largest_move_of_a_slab_atom_Å": 0.14, "wavenumbers_cm-1": "1163i 63 92 127 201 302 448 690 953 1084 1133 1189 1410 1428 1438 2942 3026 3051", "structure_Å": "C1 0.00 0.00 2.74; H2 0.69 -0.35 3.52; H3 -0.40 0.99 3.00; H4 -0.82 -0.71 2.60; O5 0.78 0.12 1.52; H6 1.48 -0.89 1.26; Si(s) 0.02 0.59 -0.01; Si(s) 2.18 -2.03 0.05"}}, "notes": ["No barrier was sought between the gas and its adsorbed state."], "run_times": ["a search for a fragment's poses with the learned potential PET-MAD (86 atoms): 411 s on 16 vCPUs (Intel Xeon).", "a search for a step's saddles with the learned potential PET-MAD (86 atoms): 1,832 s on 16 vCPUs (AMD EPYC).", "rev-vdW-DF2 search for a saddle and its ends in our DFT code, with the learned potential PET-MAD choosing the steps (86 atoms): 1,028 s on 16 vCPUs (AMD EPYC).", "rev-vdW-DF2 relaxation of a slab in our DFT code (80 atoms): 40 s on 16 vCPUs (Intel Xeon).", "rev-vdW-DF2 single point on a slab in our DFT code, with a search for lower electronic states, 3 runs (80 to 86 atoms): 25 to 390 s each on 16 vCPUs (AMD EPYC, Intel Xeon).", "r²SCAN+rVV10 single point on a slab in our DFT code, with a search for lower electronic states, 2 runs (80 to 86 atoms): 131 to 243 s each on 16 vCPUs (AMD EPYC, Intel Xeon).", "optB88-vdW single point on a slab in our DFT code, with a search for lower electronic states, 2 runs (80 to 86 atoms): 48 to 68 s each on 16 vCPUs (AMD EPYC, Intel Xeon).", "RPBE single point on a slab in our DFT code, with a search for lower electronic states, 2 runs (80 to 86 atoms): 28 to 150 s each on 16 vCPUs (AMD EPYC, Intel Xeon).", "searches for saddles and their ends with a learned potential, and not DFT (86 atoms): 24 s on one shared H100.", "rev-vdW-DF2 force constants of an adsorbate by finite differences in our DFT code (86 atoms): 655 s on 16 vCPUs (AMD EPYC)."]}